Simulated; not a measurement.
{"formula": "Ag6CuSe4", "space_group": "I-42m", "property": "plasma frequency and Fermi velocity", "method": {"name": "r²SCAN", "program": "The DFT code and BoltzTraP2 26.3.1", "known_error": "In our tests on 28 metals, its plasma frequencies missed the measured ones by 13% in the median and were mostly too high, most of all in the magnets Fe and FeSn, at 1.7 and 2.6 times the measured."}, "notes": ["BoltzTraP2 interpolated the bands from 264 irreducible k-points. The sums over the Fermi surface are at 300 K, without spin–orbit coupling. The plasma frequency is Drude's, unscreened. All electrons are taken to have one mean free path λ, which isn't calculated. Correlations that make electrons heavier are left out."], "structure": {"cell": {"a": 5.66, "c": 13.645}, "sites": [["Ag", "4c", 0, 0.5, 0], ["Ag", "8i", 0.2281, 0.2281, 0.3449], ["Cu", "2a", 0, 0, 0], ["Se", "8i", 0.2355, 0.2355, 0.1368]], "relaxed_in": "r²SCAN", "starting_structure": "a calculated one from the Alexandria database"}, "values": {"plasma_frequency_eV": 3.05, "rms_fermi_velocity_1e5_m_per_s": 4.91, "resistivity_times_mean_free_path_1e-16_ohm_m2": 28.3, "lowest_plasma_frequency_eV": 0.81, "highest_plasma_frequency_eV": 3.7, "resistivity_times_mean_free_path_along_best_axis_1e-16_ohm_m2": 19.5, "resistivity_times_mean_free_path_along_worst_axis_1e-16_ohm_m2": 268}, "ground_state": {"method": "r²SCAN", "program": "dft", "energy_above_hull_meV_per_atom": 57, "magnetic_order": "none"}, "notes_on_the_results": {"notes": ["The plasma frequency is 3.70 eV in the ab plane and 0.81 along c, with a root mean square of 3.05. On their own k-mesh, these sums have 0.29 states per eV and atom at the Fermi level.", "The resistivity times λ is 19.5 × 10⁻¹⁶ Ω m² in the ab plane and 268 along c, with a harmonic mean of 28.3."]}, "run_times": {"this_property": ["r²SCAN single point with band energies (11 atoms, 200 k-points, bands at 46 k-points): 50 s on 4 vCPUs (Intel Xeon).", "r²SCAN single point with band energies, 4 runs (11 atoms, 200 k-points): from 9 s (bands at 100 k-points) to 51 s (bands at 320 k-points) on 16 vCPUs, summing to 1.8 min.", "BoltzTraP2, band interpolation and Boltzmann transport, 3 runs (11 atoms, 6 bands): from 5 s (100 irreducible k-points) to 6 s (264 irreducible k-points) on 4 vCPUs (AMD EPYC), summing to 17 s.", "Together these used 34 vCPU-minutes."]}}